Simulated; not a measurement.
{"formula": "KZrVO5", "space_group": "C2/c", "property": "electric field gradients and quadrupole couplings", "method": {"name": "r²SCAN", "program": "dft", "known_error": "In our tests on 74 crystals, 83 quadrupole couplings of various elements lay typically 10% from the measured ones, and within 25% four times in five, though small ones can be far off."}, "notes": ["The gradients are for atoms at rest. Vzz is the tensor's principal value of largest size. A coupling is the size of eQVzz/h, for the isotope's tabulated quadrupole moment Q (Stone, IAEA, INDC(NDS)-0833, 2021). A site's number counts its element's sites in the structure's order.", "The remaining notes are on the crystal's structure and ground state.", "In a chromate or an alkali metal's vanadate, the gap in r²SCAN can be too wide, as four were by 15 to 23% in our tests."], "caution": "Some of these results are doubtful; see the notes after them.", "values": {"sites": {"K": {"Vzz_1e21_V_per_m2": 2.86, "asymmetry": 0.94, "isotope": "39K", "quadrupole_coupling_size_MHz": 4.16, "highest_NQR_line_MHz": 2.37}, "Zr": {"Vzz_1e21_V_per_m2": -22.6, "asymmetry": 0.33, "isotope": "91Zr", "quadrupole_coupling_size_MHz": 96.0, "highest_NQR_line_MHz": 28.2}, "V": {"Vzz_1e21_V_per_m2": -1.45, "asymmetry": 0.11, "Vzz_axis": "along b", "isotope": "51V", "quadrupole_coupling_size_MHz": 1.82, "highest_NQR_line_MHz": 0.39}, "O1": {"Vzz_1e21_V_per_m2": -2.19, "asymmetry": 0.58, "isotope": "17O", "quadrupole_coupling_size_MHz": 1.36, "highest_NQR_line_MHz": 0.385}, "O2": {"Vzz_1e21_V_per_m2": 2.68, "asymmetry": 0.27, "isotope": "17O", "quadrupole_coupling_size_MHz": 1.66, "highest_NQR_line_MHz": 0.491}, "O3": {"Vzz_1e21_V_per_m2": 2.8, "asymmetry": 0.09, "isotope": "17O", "quadrupole_coupling_size_MHz": 1.73, "highest_NQR_line_MHz": 0.519}}}, "structure": {"cell": {"a": 7.23, "b": 9.51, "c": 7.654, "beta": 114.67}, "sites": [["K", "4e", 0, 0.3297, 0.25], ["Zr", "4a", 0, 0, 0], ["V", "4e", 0, 0.6851, 0.25], ["O", "4e", 0, 0.062, 0.25], ["O", "8f", 0.0859, 0.2089, 0.6172], ["O", "8f", 0.1905, 0.4228, 0.8975]], "relaxed_in": "r²SCAN", "starting_structure": "a calculated one from the Alexandria database"}, "ground_state": {"method": "r²SCAN", "program": "dft", "energy_above_hull_meV_per_atom": 28, "magnetic_order": "none"}, "notes_on_the_results": {"notes": ["By Löwdin's projections, V's d orbitals hold 3.25 electrons, and dxy + dx²−y² − (dxz + dyz)/2 − dz² is −0.02, with z along the axis of Vzz. These counts move charge from anions to cations, so they compare only between sites with like neighbours, and to about 0.03 electron. A positive imbalance makes Vzz more positive, but uneven p orbitals, which aren't counted, often outweigh it.", "Where the asymmetry is near 1, Vzz's sign and axis say little."]}, "run_times": {"this_property": ["r²SCAN single point with electric field gradients (16 atoms, 160 k-points): 7 s on 16 vCPUs (Intel Xeon).", "r²SCAN single point (16 atoms, 160 k-points): 9 s on 16 vCPUs (Intel Xeon).", "Together these used 4.3 vCPU-minutes."]}}